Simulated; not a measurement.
{"formula": "PbBiO2Cl", "space_group": "Cmcm", "property": "relaxed structure and ground state", "method": {"name": "r²SCAN+D4", "program": "dft", "in_general": "The crystal is relaxed with density functional theory in a plane-wave PAW code, using r²SCAN+D4, with spin. That is r²SCAN, a meta-GGA functional, with the D4 correction for dispersion forces. DFT starts from a learned potential's guess (PET-MAD or PET-OMat) where that lies near the starting structure, and from the starting structure too where the guess goes far. A few collinear magnetic orders are tried wherever a moment survives, and the relaxation keeps the starting symmetry unless such an order lowers it. All this is at 0 K, for perfectly ordered crystals, without zero-point energy, spin–orbit coupling or a Hubbard U. D4 adds an attraction between pairs of atoms, whose strength goes by their elements, their numbers of neighbours and their estimated charges, and a term for triples. For many elements the pairs' strength can change abruptly with the number of neighbours, which put steps of up to 40 meV per atom in the energies of their measured crystals as we scaled the cells. Such steps turned up with Be, Na, Mg, K, Ca, Cr, Mn, Fe, Co, Ni, Rb, Sr, Tc, Ru, Pd, In, Sn, Cs, Ba, Eu, Re, Os, Tl and Pb, though seldom with some of them. Smaller ones, of up to about 7 meV per atom, also turned up with some of the other elements, most often Mo and W.", "caveats": ["Spin–orbit coupling, which is left out, may narrow this gap. In our tests on 266 insulators with bismuth, pooled over methods from PBE and r²SCAN to hybrids and G₀W₀, it took 0.45 eV off the gap in the median, and up to 1.7."]}, "notes": ["The dispersion term of r²SCAN+D4 can change abruptly with an atom's number of neighbours. As we scaled measured crystals' cells, this put steps of up to 13 meV per atom in the energies of some with Pb. We didn't check this crystal or its elements' references for such a step. One could make its cell and energy wrong."], "values": {"volume_Å3_per_atom": 19.45, "density_g_per_cm3": 8.26, "formation_energy_eV_per_atom": -1.481, "band_gap_eV": 2.53, "least_direct_gap_eV": 2.55, "magnetic_order": "none"}, "structure": {"cell": {"a": 5.631, "b": 12.384, "c": 5.577}, "sites": [["Pb", "4c", 0, 0.1072, 0.25], ["Bi", "4c", 0, 0.4109, 0.25], ["O", "8e", 0.263, 0, 0], ["Cl", "4c", 0, 0.7546, 0.25]], "relaxed_in": "r²SCAN+D4", "starting_structure": "a measured one from the Crystallography Open Database", "before_relaxation": {"space_group": "Cmcm", "cell": {"a": 5.627, "b": 12.425, "c": 5.575}, "sites": [["Pb", "4c", 0, 0.115, 0.25], ["Bi", "4c", 0, 0.41, 0.25], ["O", "8e", 0.25, 0, 0], ["Cl", "4c", 0, 0.75, 0.25]]}}, "measured": ["Measured at an unlisted temperature: a = 5.627 Å, b = 12.425 Å and c = 5.575 Å (Arkiv for Mineralogi och Geologi 2, 565, 1960; COD 9012425). The relaxed volume is 0.2% smaller. In the measured cell, the relaxed fractional coordinates put every atom within 0.10 Å of its measured place."], "notes_on_the_results": {"notes": ["Relaxed PbBiO₂Cl: space group Cmcm, 10 atoms in the primitive cell, 19.45 Å³ per atom, 8.26 g/cm³", "Neighbours: Pb has 4 O at 2.43 Å and 4 Cl (2 at 3.27 and 2 at 3.36 Å). Bi has 4 O at 2.22 Å [BiO₄, all to one side, with angles of 74, 78 and 120°]. O has 2 Bi at 2.22 Å and 2 Pb at 2.43 Å. Cl has 4 Pb (2 at 3.27 and 2 at 3.36 Å). The shortest Bi–Bi distance is 3.56 Å, Pb–Bi 3.72 Å and Pb–Pb 3.85 Å.", "Formation energy: −1.481 eV per atom, from fcc Pb (space group Fm-3m), rhombohedral Bi (space group R-3m), O₂ molecules and Cl₂ molecules.", "Magnetism: no moments survive from a start with parallel spins.", "Band gap (r²SCAN+D4): 2.53 eV, indirect, from a point near k = (0.08, 0, 0.17) to Γ. At their nearest, the two edges' k-points lie 0.21 Å⁻¹ apart. The least direct gap is 2.55 eV, at Γ. Spin–orbit coupling, which is left out, may narrow this gap. In our tests on 266 insulators with bismuth, pooled over methods from PBE and r²SCAN to hybrids and G₀W₀, it took 0.45 eV off the gap in the median, and up to 1.7. Here k is in the reciprocal axes of the conventional cell."]}, "run_times": {"this_calculation": ["r²SCAN+D4 single point (10 atoms, 48 k-points, spin-polarised): 7 s on 4 vCPUs (AMD EPYC).", "r²SCAN+D4 relaxation (10 atoms, 48 k-points, 7 steps): 8 s on 4 vCPUs (AMD EPYC).", "r²SCAN+D4 relaxation (10 atoms, 200 k-points, 2 steps): 6 s on 16 vCPUs (AMD EPYC).", "r²SCAN+D4 single point with band energies, 3 runs (10 atoms, 48 k-points): from 5 s (bands at 8 k-points) to 7 s (bands at 35 k-points) on 4 vCPUs (AMD EPYC), summing to 19 s.", "Together these used 3.9 vCPU-minutes."]}}